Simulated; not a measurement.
{"formula": "GdSI", "space_group": "Pmmn", "property": "refractive index and optical absorption", "method": {"name": "r²SCAN+rVV10 by independent particles, moved to HSE06's gap, without excitons, local fields, phonons or spin–orbit coupling", "program": "dft", "known_error": "We have no test on magnets, and in our tests on 54 other crystals with direct gaps over 1.2 eV, it missed the refractive index measured below the gap by 3% on average."}, "notes": ["In a magnet one shift for all transitions is crude, and those within an ion's own shell, which colour many such crystals, are missing. Local fields would lower the index and the absorption most for light polarised perpendicular to its layers. In our tests on four layered semiconductors, that index less the one within the layers was 0.2 to 0.6 too high, so a large birefringence may be half the real one, and a small one many times too small or of the wrong sign. If p, d or f levels of I form a band edge, spin–orbit coupling mixes them, which can brighten a weak or forbidden transition, though not one that parity forbids. r²SCAN+rVV10 misplaces the f levels of Gd, so the transitions from or to them are unreliable.", "Spin–orbit coupling, which is left out, narrows the band gap by an estimated 0.14 eV, and may move the onsets by as much.", "The onsets share the error of HSE06's gap. In our tests on 150 semiconductors to which it gave 1 to 4 eV, HSE06 missed the measured gap by 0.3 eV on average, and was up to about 1 eV too narrow in ionic ones.", "The remaining notes are on the crystal's structure and ground state.", "The gap in r²SCAN+rVV10 is typically 20 to 30% too narrow, by our tests.", "With spin–orbit coupling a gap in r²SCAN+rVV10 is usually too narrow, so it needn't be nearer the real one than the gap without.", "r²SCAN+rVV10 can choose the wrong magnetic order, or give one to a crystal that really has none."], "caution": "Some of these results are doubtful; see the notes after them.", "values": {"refractive_index_at_long_wavelengths": 2.16, "electronic_permittivity": 4.68, "refractive_index_at_589_nm": 2.27, "refractive_index_at_589_nm_by_polarisation": {"along a": 2.33, "along b": 2.25, "along c": 2.21}, "birefringence_at_long_wavelengths": 0.092, "birefringence_at_589_nm": 0.114, "abbe_number": 15, "onset_of_direct_absorption_at_1_per_μm_eV": 3.73, "onset_above_band_gap_eV": 0.2, "onset_of_direct_absorption_at_10_per_μm_eV": 3.87, "direct_absorption_at_589_nm_per_μm": 0, "efficiency_of_an_ideal_solar_cell_0.5_μm_thick_by_direct_absorption_percent": 0.5}, "structure": {"origin_choice": 2, "cell": {"a": 4.232, "b": 5.376, "c": 9.202}, "sites": [["Gd", "2a", 0.25, 0.25, 0.1248], ["S", "2b", 0.25, 0.75, 0.0688], ["I", "2b", 0.25, 0.75, 0.6346]], "relaxed_in": "r²SCAN+rVV10", "starting_structure": "a calculated one from the Materials Project"}, "ground_state": {"method": "r²SCAN+rVV10", "program": "dft", "energy_above_hull_meV_per_atom": 14, "magnetic_order": "antiferromagnetic"}, "notes_on_the_results": {"notes": ["Every transition is moved up by 0.77 eV, which makes the least direct gap 3.58 eV, as in HSE06. The band gap in HSE06 is 3.54 eV, and without phonons nothing is absorbed between the two.", "The transition across r²SCAN+rVV10's least direct gap is forbidden or nearly so: its Kane energy 2|p|²/m is under 0.01 eV. The first transition at that point whose mean Kane energy is 1 eV or more lies 0.83 eV higher.", "The polarisations' onsets lie close together: their spread, from where one reaches 1 per μm to where all do, is 0.07 eV.", "Up to 11 eV, the mean ε₂, smoothed, has peaks of 6.0 at 4.9 eV and 6.5 at 8.1 eV.", "The order of its spins splits polarisations that the given structure makes alike, so the spread of the onsets is unsure, and the birefringence may owe something to that order.", "The remaining notes are on the crystal's structure and ground state.", "The crystal lies 14 meV per atom above another structure of this formula, one built by analogy with a form of SmSI, in space group R-3m."]}, "run_times": {"this_property": ["HSE06 single point with band energies (12 atoms, 3×3×3 k-mesh, bands at 10 k-points, spin-polarised): 90 s on 16 vCPUs (AMD EPYC).", "r²SCAN+rVV10 single point with independent-particle optics, 2 runs (12 atoms, 108 k-points, spin-polarised): 68 s (1 k-point for the optics, 77 empty bands) and 13 min (120 empty bands) on 16 vCPUs (AMD EPYC).", "Together these used 4.2 vCPU-hours."]}}